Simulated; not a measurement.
{"formula": "Mg5Pd", "space_group": "Cmmm", "property": "optical response and colour of a metal", "method": {"name": "r²SCAN", "program": "dft", "known_error": "In our tests on 21 metals, its reflectance near 633 nm missed the measured one by 4 percentage points in the median, but by 19 to 28 in copper, TiN and AuAl₂, and in an earlier test by 38 in VN."}, "notes": ["The spectrum is that of independent particles, without local fields or spin–orbit coupling. The free electrons' damping isn't calculated, but taken as 0.1 eV. The transitions between bands are smeared by 0.1 eV, and their lifetimes, which would smooth peaks and dips, are left out.", "A reflectance is a flat surface's at normal incidence, and the colour is that of its mirror reflection in daylight. They and ε are means over polarisations. The film is free-standing and has that mean ε, and the sunlight is AM1.5G. The sphere is far smaller than the wavelength, and a value for a range is a mean over photon energy.", "The lowest plasmon is taken as the first energy at which ε₁ rises through zero with an ε₂ under 2, or under 5 if that zero is sharp. The strongest peak of energy loss can lie far higher. Over 8 eV ε₁ often grazes zero, so the plasmon can be many eV wide, and another zero could have counted. Its energy hasn't been tested against measurement."], "caution": "The crystal's structure or ground state is in some doubt; see the notes after the results.", "structure": {"cell": {"a": 4.636, "b": 10.832, "c": 4.638}, "sites": [["Mg", "2a", 0, 0, 0], ["Mg", "4i", 0, 0.3455, 0], ["Mg", "4j", 0, 0.1553, 0.5], ["Pd", "2c", 0.5, 0, 0.5]], "relaxed_in": "r²SCAN", "starting_structure": "a calculated one from the Alexandria database"}, "values": {"unscreened_plasma_energy_of_free_electrons_eV": 6.69, "least_unscreened_plasma_energy_over_polarisations_eV": 6.09, "polarisation_of_plasmon_and_onset": "along a", "lowest_plasmon_eV": 11.54, "interband_onset_eV": null, "reflectance_percent": {"450 nm": 79, "550 nm": 79, "633 nm": 76, "650 nm": 74}, "permittivity_at_633_nm": {"ε1": -23, "ε2": 29}, "interband_ε2": {"0.5 eV": 42, "0.75 eV": 20, "1 eV": 15, "1.25 eV": 29, "1.5 eV": 33, "2 eV": 26, "3 eV": 5.6, "5 eV": 2.5}, "plasmonic_quality_−ε1/ε2_at_633_nm": 0.8, "colour_CIELAB": {"L*": 91, "a*": -1, "b*": 0, "C*": 1}, "sunlight_absorbed_by_an_opaque_piece_percent": 25, "daylight_through_a_10_nm_film_percent": 18, "width_of_hyperbolic_range_eV": 0.0, "absorption_of_a_small_sphere_in_water_um2_per_um3": {"400 to 700 nm": 10, "700 to 1350 nm": 4.2}, "mean_interband_ε2_from_800_to_2500_nm": 25}, "ground_state": {"method": "r²SCAN", "program": "dft", "energy_above_hull_meV_per_atom": 56, "magnetic_order": "none"}, "notes_on_the_results": {"notes": ["The free electrons' plasma energy is 6.69 eV (7.0 along a, 6.1 along b and 6.9 along c). The plasmon is given for light polarised along a, where the crystal conducts best. With the transitions between bands, the lowest plasmon lies at 11.54 eV, where that polarisation's ε₁ rises through zero and ε₂, with the free electrons' part, is 0.38.", "Up to 8 eV, the mean ε₂ of the transitions between bands has a local peak of 36 at 1.7 eV. For light polarised along a, the ε₂ of the transitions between bands is already over 1 at 0.3 eV, the lowest energy that is looked at, so no onset is given. A clear window, in which it stays under 1 just above the plasmon, is looked for only where the plasmon lies under 5 eV.", "At 633 nm, depending on the polarisation, it reflects 77% along a, 79% along b and 71% along c, a contrast of 8 points.", "The absorption of a small sphere of it in water has no strong, clear peak between 0.5 and 5 eV, but rises to 211 μm² per μm³ by 5 eV. The sphere's plasmon needs ε₁ near −3.5 and a small ε₂.", "The remaining notes are on the crystal's structure and ground state.", "The crystal's relaxation moved far from the starting structure.", "Another structure of this formula, one from Alexandria in space group P4/mmm, lies 17 meV per atom below the crystal."]}, "run_times": {"this_property": ["r²SCAN single point with independent-particle optics (6 atoms, 480 k-points, 240-point k-mesh for the optics, 75 bands, k·p interpolation between the k-points): 74 s on 4 vCPUs (Intel Xeon)."]}}